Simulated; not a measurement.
{"formula": "CdAlAsSe", "space_group": "R3m", "property": "self-trapping of a carrier as a small polaron", "of": {"carrier": "electron"}, "method": {"name": "r²SCAN+rVV10 supercell at one k-point, searched from several distortions in PBEsol, with the carrier's self-interaction avoided by taking its energy from an orbital of the distorted, neutral cell and its forces from a run with a twentieth of it", "program": "VASP 6.6.1, with our DFT code for the permittivities", "known_error": "In 34 cases in oxides and halides, of which only three were free holes, it agreed with measurement on whether a carrier traps itself."}, "notes": ["A starting distortion around a single atom was calculated for Al and Cd, and for no other element.", "The remaining notes are on the crystal's structure and ground state.", "The gap in r²SCAN+rVV10 is typically 20 to 30% too narrow, by our tests."], "structure": {"cell": {"a": 4.104, "c": 20.663}, "sites": [["Cd", "3a", 0, 0, 0], ["Al", "3a", 0, 0, 0.4935], ["As", "3a", 0, 0, 0.1254], ["Se", "3a", 0, 0, 0.6105]], "relaxed_in": "r²SCAN+rVV10", "starting_structure": "a calculated one, made by putting other elements into a structure from the Materials Project or the Crystallography Open Database and relaxing it with the learned potential PET-OMat"}, "values": {"trapping_energy_eV": 0.0}, "ground_state": {"method": "r²SCAN+rVV10", "program": "our DFT code", "energy_above_hull_meV_per_atom": 11, "magnetic_order": "none"}, "notes_on_the_results": {"notes": ["The supercell has 48 atoms, and its images lie 11.0 Å apart. In that cell, at one mean-value k-point, away from Γ, VASP relaxed three starting distortions with PBEsol, in which none bound the electron, and then the likeliest of them with r²SCAN+rVV10. In r²SCAN+rVV10, at that k-point, the undistorted cell's lowest empty orbital is 33% on Se, 32% on Cd, 25% on As and 10% on Al, counting only what lies within spheres about the atoms, which would miss much of it if it is s-like.", "No self-trapped electron was found. From the likeliest starting structure it spread too far to count as localised in both functionals, even when the forces that it exerts on the atoms were artificially increased. So the trapping energy is given as 0. A large polaron, wider than the cell, isn't ruled out."]}, "run_times": {"this_property": ["Our DFT code, r²SCAN single point, 2 runs (4 atoms): 6 s (108 k-points) and 7 s (400 k-points) on 4 vCPUs (Intel Xeon 6975P-C).", "Our DFT code, r²SCAN single point with band energies, 2 runs (4 atoms, 108 k-points): 4 s (bands at 3 k-points) and 10 s (bands at 68 k-points) on 4 vCPUs (Intel Xeon).", "Our DFT code, r²SCAN DFPT Γ-point phonons, permittivity and Born charges with their ground state (4 atoms, 196 k-points, 9×9×9 k-mesh for the density and further k-points of its own for the field's response): 78 s on 4 vCPUs (AMD EPYC)."]}}